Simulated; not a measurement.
{"formula": "Ba2PoF2", "space_group": "I4/mmm", "property": "refractive index and optical absorption", "method": {"name": "r²SCAN+rVV10 by independent particles, moved to HSE06's gap, without excitons, local fields, phonons or spin–orbit coupling", "program": "dft", "known_error": "In our tests on 54 crystals with direct gaps over 1.2 eV, it missed the refractive index measured below the gap by 3% on average, while Abbe numbers were about a quarter too high, and absorption near the edge was often only half the measured."}, "notes": ["If p, d or f levels of Po form a band edge, spin–orbit coupling mixes them, which can shrink the spread between polarisations.", "The onsets share the error of HSE06's gap. We have no test against measurement on compounds of Po or At, and in our tests on 56 of Tl, Pb or Bi, HSE06 without spin–orbit coupling missed the measured gap by 0.5 eV on average, and was usually too wide.", "Coordinates of k are in the reciprocal axes of the conventional cell.", "The remaining notes are on the crystal's structure and ground state.", "Nearly all the compounds of Po from which the hull is built are copies of like elements' compounds, so a missing competing phase is likelier than usual.", "Without spin–orbit coupling, the gap in r²SCAN+rVV10 of a compound of Pb, Bi or Po can be far wider than the real one, as it is in PbTe and Bi₂Te₃.", "With spin–orbit coupling a gap in r²SCAN+rVV10 is usually too narrow, so it needn't be nearer the real one than the gap without."], "caution": "Some of these results are doubtful; see the notes after them.", "structure": {"cell": {"a": 4.429, "c": 13.908}, "sites": [["Ba", "4e", 0, 0, 0.3539], ["Po", "2a", 0, 0, 0], ["F", "4d", 0, 0.5, 0.25]], "relaxed_in": "r²SCAN+rVV10", "starting_structure": "a guess, made by putting other elements into another crystal's structure, with its cell estimated from like compounds, by learned potentials and a fit to DFT's volumes"}, "values": {"refractive_index_at_long_wavelengths": 2.17, "electronic_permittivity": 4.72, "refractive_index_at_589_nm": 2.31, "refractive_index_at_589_nm_by_polarisation": {"across c": 2.36, "along c": 2.19}, "birefringence_at_long_wavelengths": 0.112, "birefringence_at_589_nm": 0.169, "abbe_number": 11, "onset_of_direct_absorption_at_1_per_μm_eV": 2.92, "onset_above_band_gap_eV": 0.09, "onset_of_direct_absorption_at_10_per_μm_eV": 3.51, "direct_absorption_at_589_nm_per_μm": 0, "efficiency_of_an_ideal_solar_cell_0.5_μm_thick_by_direct_absorption_percent": 5.2}, "ground_state": {"method": "r²SCAN+rVV10", "program": "dft", "energy_above_hull_meV_per_atom": 0, "magnetic_order": "none"}, "notes_on_the_results": {"notes": ["Every transition is moved up by 0.45 eV, which makes the least direct gap 2.89 eV, as in HSE06. The band gap in HSE06 is 2.83 eV, and without phonons nothing is absorbed between the two.", "The transition across r²SCAN+rVV10's least direct gap, at the zone-boundary point k = (0, 0, 1), is allowed: its Kane energy 2|p|²/m is 1.56 eV, as a mean over polarisations (2.3 across c and 0.00 along c). That is summed over the 2 transitions within about 0.03 eV of the lowest.", "Some polarisation reaches 1 per μm at 2.91 eV, and at 4.04 eV all of them do, a spread of 1.13 eV. By axis, it is first reached at 2.91 eV across c and 4.04 eV along c.", "Up to 10 eV, the mean ε₂, smoothed by 0.1 eV, has peaks of 7.5 at 4.6 eV, 9.5 at 5.5 eV and 8.9 at 6.0 eV.", "Sunlight (AM1.5G) offers 2.8 mA/cm² above the band gap of 2.83 eV, of which a film 500 nm thick on a mirror, with no reflection at its front, absorbs 2.3 by direct transitions. With only the radiative loss of a perfect absorber with that gap, a film's efficiency would be 5.2%.", "Spin–orbit coupling, which is left out, narrows the least direct gap by 0.73 eV, and may move the onsets by as much. The Abbe number would be lower, with the edge so near to blue light. A solar cell's efficiency could be far from this one."]}, "run_times": {"this_property": ["HSE06 single point with band energies (5 atoms, 75 k-points, bands at 3 k-points): 20 s on 16 vCPUs (Intel Xeon).", "r²SCAN+rVV10 single point with independent-particle optics, 2 runs (5 atoms, 147 k-points): 17 s (1 k-point for the optics, 20 empty bands) and 3.0 min (36 empty bands, k·p interpolation between the k-points) on 4 vCPUs (Intel Xeon).", "Together these used 19 vCPU-minutes."]}}